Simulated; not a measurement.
{"formula": "Sc2HfPt3Ge3", "space_group": "Amm2", "property": "electric field gradients and quadrupole couplings", "method": {"name": "r²SCAN", "program": "dft", "known_error": "These runs use's own PAW data, which differ from the ground state's."}, "notes": ["The gradients are for atoms at rest. Vzz is the tensor's principal value of largest size. A coupling is the size of eQVzz/h, for the isotope's tabulated quadrupole moment Q (Stone, IAEA, INDC(NDS)-0833, 2021). A site's number counts its element's sites in the structure's order.", "Spin–orbit coupling is left out, which can move the gradients at and beside Hf and Pt. In our tests it moved some heavy elements' by next to nothing, and Bi's in Bi₂Se₃ by over half."], "caution": "Some of these results are doubtful; see the notes after them.", "structure": {"cell": {"a": 3.989, "b": 11.494, "c": 6.659}, "sites": [["Sc", "4d", 0, 0.2116, 0], ["Hf", "2a", 0, 0, 0.3631], ["Pt", "2b", 0.5, 0, 0.04], ["Pt", "4e", 0.5, 0.1278, 0.662], ["Ge", "2a", 0, 0, 0.7843], ["Ge", "4e", 0.5, 0.1663, 0.2895]], "relaxed_in": "r²SCAN", "starting_structure": "a calculated one from the Open Quantum Materials Database"}, "values": {"sites": {"Sc": {"Vzz_1e21_V_per_m2": -0.45, "asymmetry": 0.09, "isotope": "45Sc", "quadrupole_coupling_size_MHz": 2.39, "highest_NQR_line_MHz": 0.513}, "Hf": {"Vzz_1e21_V_per_m2": 3.27, "asymmetry": 0.62, "isotope": "177Hf", "quadrupole_coupling_size_MHz": 267, "highest_NQR_line_MHz": 54.9}, "Pt1": {"Vzz_1e21_V_per_m2": 3.54, "asymmetry": 0.27, "Vzz_axis": "along c"}, "Pt2": {"Vzz_1e21_V_per_m2": -4.58, "asymmetry": 0.6, "Vzz_axis": "at 42° to its shortest bond (to Ge)"}, "Ge1": {"Vzz_1e21_V_per_m2": 3.74, "asymmetry": 0.41, "isotope": "73Ge", "quadrupole_coupling_size_MHz": 17.7, "highest_NQR_line_MHz": 2.91}, "Ge2": {"Vzz_1e21_V_per_m2": -6.88, "asymmetry": 0.41, "isotope": "73Ge", "quadrupole_coupling_size_MHz": 32.6, "highest_NQR_line_MHz": 5.36}}}, "ground_state": {"method": "r²SCAN", "program": "dft", "energy_above_hull_meV_per_atom": 85, "magnetic_order": "none"}, "notes_on_the_results": {"notes": ["By Löwdin's projections in the DFT code, Pt1's d orbitals hold 8.96 electrons, and dxy + dx²−y² − (dxz + dyz)/2 − dz² is +0.11, with z along the axis of Vzz; Pt2's d orbitals hold 8.97 electrons, and dxy + dx²−y² − (dxz + dyz)/2 − dz² is 0.00, with z along the axis of Vzz. These counts move charge from anions to cations, so they compare only between sites with like neighbours, and to about 0.03 electron. A positive imbalance makes Vzz more positive, but uneven p orbitals, which aren't counted, often outweigh it.", "The gradient at Pt1 and Pt2 is what is left of large parts that cancel.", "At Sc, Hf, Ge1 and Ge2, a coarser mesh of k-points may change the gradient by up to a quarter, or by 0.04 × 10²¹ V/m² where it is small.", "We haven't compared a gradient at Pt1 and Pt2 with measurement, so the known error doesn't cover it."]}, "run_times": {"this_property": ["r²SCAN single point with electric field gradients (9 atoms, 2,800 k-points): 6.0 min on 4 vCPUs (Intel Xeon).", "r²SCAN single point with electric field gradients on a coarser k-mesh as a check (9 atoms, 1,248 k-points): 2.6 min on 4 vCPUs (Intel Xeon).", "r²SCAN single point (9 atoms, 648 k-points): 89 s on 4 vCPUs (Intel Xeon).", "Together these used 40 vCPU-minutes."]}}